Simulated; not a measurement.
{"formula": "CeCoCd", "space_group": "Cmcm", "property": "orbital make-up of the electronic states", "method": {"name": "r²SCAN, with Löwdin's projections of the states", "program": "our DFT code", "known_error": "In our tests on 61 crystals, our DFT code and VASP agreed within 0.05 eV on a centre and 1 point on a share nine times in ten, but another choice of orbitals often changes a share by 10 to 60% of itself, and typically moves a centre by 0.1 eV, or by 0.3 for an early metal's d and 0.7 for a metal's p."}, "notes": ["Our DFT code projects the states on free atoms' orbitals, made orthogonal by Löwdin's method, and our own script averages over energy, so counts and shares are approximate.", "A shell's centre is the mean energy of the middle 80% of its filled states, over all its element's atoms, and its marks are the means around their 10% and 90% points. Its count includes its share of the bonds, so a formally empty shell has one too.", "In our tests against measurement (in arXiv:1505.05245 and arXiv:2007.11150), r²SCAN put the d states of Zn and Cd 1.6 to 3.2 eV too high.", "Energies are from the Fermi level, and states are counted down to −12 eV, or −17 for Ce 5d and Cd 4d. A shell may have gaps between its marks, so its centre is a mean and needn't be a level. Weight in a distant band can pull a mark far out, and the centre too.", "Densities of states are of both spins, and are converged to about 5%, except beside narrow peaks and in dips. Those at the Fermi level are averaged over about 0.1 eV, so beside a steep edge they take in its tail.", "The rest of the states lies in shells that aren't named, such as most elements' outer s, or in no orbital, as between the atoms. Most metals' empty p shells aren't projected on, so their neighbours' counts and shares take in part of that weight.", "The d shell of Ce is wide enough to take in part of the neighbours' states, so its weight in the filled states and at the Fermi level can be too high.", "These states are calculated without spin–orbit coupling, which would split Ce 4f.", "The remaining notes are on the crystal's structure and ground state.", "r²SCAN leaves the 4f electron of trivalent Ce at the Fermi level, which can make an insulator a metal. A partly filled 4f shell has several states in r²SCAN, and a calculation can end in one that is up to 0.1 eV per atom above the lowest. r²SCAN puts the magnetic metals Cr, Fe and Co too low in energy beside many of their compounds, so one that has been made can seem unstable, most of all where that element is among its competing phases."], "values": {"filled_shells": {"Ce 5d": {"electrons_per_atom": 2.9, "centre_eV": -2.31, "lower_mark_eV": -4.0, "upper_mark_eV": -0.6}, "Ce 4f": {"electrons_per_atom": 1.1, "centre_eV": -1.12, "lower_mark_eV": -2.3, "upper_mark_eV": -0.2}, "Co 3d": {"electrons_per_atom": 7.9, "centre_eV": -1.83, "lower_mark_eV": -2.8, "upper_mark_eV": -1.0}, "Cd 4d": {"electrons_per_atom": 9.9, "centre_eV": -9.14, "lower_mark_eV": -9.6, "upper_mark_eV": -8.7}}, "states_at_the_fermi_level_per_eV_per_atom": 0.6, "mean_states_per_eV_per_atom_in_ranges_from_the_fermi_level": {"−1.5 to 0 eV": 1.07, "−0.3 to 0 eV": 0.61, "0 to 0.3 eV": 0.81, "0 to 1.5 eV": 3.32}, "shares_at_the_fermi_level_percent": {"Ce 4f": 44, "Ce 5d": 21, "Co 3d": 15, "the rest": 19}, "states_at_the_fermi_level_per_eV_per_atom_of_its_element": {"Ce 5d": 0.39, "Ce 4f": 0.8, "Co 3d": 0.26, "Cd 4d": 0.004}}, "structure": {"cell": {"a": 3.587, "b": 17.847, "c": 3.72}, "sites": [["Ce", "4c", 0, 0.0852, 0.25], ["Co", "4c", 0, 0.442, 0.25], ["Cd", "4c", 0, 0.2914, 0.25]], "relaxed_in": "r²SCAN", "starting_structure": "a calculated one from the Alexandria database"}, "ground_state": {"method": "r²SCAN", "program": "our DFT code", "energy_above_hull_meV_per_atom": 72, "magnetic_order": "none"}, "notes_on_the_results": {"notes": ["Within 1.5 eV of the Fermi level the density of states, per eV and atom and averaged over about 0.1 eV, is highest (8.35) at +0.75 eV. It stays above half of that from +0.48 to +0.97 eV. Within 1.5 eV of the Fermi level it is lowest (0.60) at the Fermi level."]}, "run_times": {"this_property": ["Our DFT code, r²SCAN single point with density of states (6 atoms, 10×10×10 k-mesh, 6,498-point k-mesh for the density of states): 71 s on 16 vCPUs (Intel Xeon)."]}}